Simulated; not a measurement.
{"formula": "FeBO3", "space_group": "R-3c", "property": "the gap and the moments in a hybrid functional", "method": {"name": "a hybrid functional, starting from the crystal as relaxed in r²SCAN+U (U = 2.5 eV on Fe)", "program": "dft", "settings": {"hybrid": "r2SCANh"}, "run_in": "r²SCANh", "as_run": ["The DFT code calculated the crystal as relaxed in r²SCAN+U, with no atom moved and in its magnetic order, in r²SCANh, which has 10% exact exchange at every range, with the rest of exchange and correlation from r²SCAN."], "in_general": "Bands and any moments are made self-consistent in the hybrid from the ground state's magnetic order, with atoms held and without spin–orbit coupling. The less a crystal screens, the more exact exchange it needs. In our tests against 125 nonmagnetic solids' measured gaps, HSE06 was mostly nearer where PBE0 gave under 5 eV, which averaged 0.5 too wide. PBE0 was nearer above. Beyond 6.5 eV both fell short. The DFT code gives the levels and the moments, and our own scripts find the band edges among them."}, "notes": ["The DFT code calculated the crystal as relaxed in r²SCAN+U, with no atom moved and in its magnetic order, in r²SCANh, which has 10% exact exchange at every range, with the rest of exchange and correlation from r²SCAN."], "structure": {"cell": {"a": 4.633, "c": 14.535}, "sites": [["Fe", "6b", 0, 0, 0], ["B", "6a", 0, 0, 0.25], ["O", "18e", 0.2972, 0, 0.25]], "relaxed_in": "r²SCAN+U (U = 2.5 eV on Fe)", "starting_structure": "a measured one from the Crystallography Open Database"}, "values": {"band_gap_by_r²SCANh_in_eV": 3.11}, "notes_on_the_results": {"notes": ["Band gap (r²SCANh): 3.11 eV, direct, at the zone-boundary point k = (0.5, 0, 0.5). r²SCAN+U's own gap is 2.63 eV, and direct. Here k is in the reciprocal axes of the conventional cell.", "Moments in r²SCANh: Fe 4.06 (4.05 before) μB, with a net moment of 0.00 μB per formula unit."]}, "run_times": {"this_calculation": ["r²SCANh single point with band energies (10 atoms, 108 k-points, bands at 4 k-points, spin-polarised): 18 s on 16 vCPUs (AMD EPYC).", "PBEsol+U single point (10 atoms, 25 k-points, spin-polarised): 4 s on 4 vCPUs (Intel Xeon).", "r²SCANh single point (10 atoms, 108 k-points, spin-polarised): 20 s on 16 vCPUs (AMD EPYC).", "Together these used 10 vCPU-minutes."]}}